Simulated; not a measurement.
{"formula": "V2AlC", "space_group": "P6_3/mmc", "property": "a first look at the mean thermal expansion and, from orthorhombic up, each axis's", "method": {"name": "quasi-harmonic phonons in a learned potential, starting from the crystal as relaxed in r²SCAN", "program": "the learned potential PET-OMAD", "settings": {"potential": "PET-OMAD"}, "run_in": "PET-OMAD", "by_quantity": ["bulk modulus: PET-OMAD, Reuss's bound at 300 K, on a structure that the potential relaxed and DFT didn't", "Grüneisen parameter: PET-OMAD, quasi-harmonic to first order, on a structure that the potential relaxed and DFT didn't, at 300 K", "heat capacity: PET-OMAD, quasi-harmonic to first order, at constant pressure, on a structure that the potential relaxed and DFT didn't, at 300 K", "linear thermal expansion: PET-OMAD, quasi-harmonic to first order, on a structure that the potential relaxed and DFT didn't, at 300 K; a mean over directions", "mean linear thermal expansion: PET-OMAD, quasi-harmonic to first order, on a structure that the potential relaxed and DFT didn't; a mean over directions"], "in_general": "The potential, not DFT, relaxes the crystal, whose phonons are calculated with it pulled and pushed. Grüneisen's relation gives the expansion, at the volume of 0 K. A potential's phonons can change erratically with strain. Which axis expands most is often wrong. The potential gives the forces and stresses. Our own scripts relax the crystal and take its compliance and force constants by finite differences, phonopy interpolates those, and the scripts sum over the modes.", "caveats": ["The phonons are on a dense mesh, with the crystal pulled and pushed a little. The axes are those of its cell in P6_3/mmc, with a = 2.88 and c = 13.03 Å. The values along them are very unsure: the length of our pulls alone can part two equivalent directions by 10 × 10⁻⁶/K, as it did when hcp Zr was treated as orthorhombic.", "In our test PET-OMAD ranked the axes rightly for only 11 of 22 crystals. It leaves out electrons, spins, defects, melting and other changes of phase, and any anharmonicity beyond the modes' shift with strain.", "This first-order formula was chosen here over the full quasi-harmonic one because it matched measured expansions better, and this crystal may have been among those compared."]}, "notes": ["Thermal expansion, quasi-harmonic to first order, in the learned potential PET-OMAD, which learned PBEsol. The potential itself relaxed the crystal, to 11.67 Å³ per atom, and every value here is for that structure, which DFT didn't relax. The phonons are on a dense mesh, with the crystal pulled and pushed a little. The axes are those of its cell in P6_3/mmc, with a = 2.88 and c = 13.03 Å. The values along them are very unsure: the length of our pulls alone can part two equivalent directions by 10 × 10⁻⁶/K, as it did when hcp Zr was treated as orthorhombic. In our test PET-OMAD ranked the axes rightly for only 11 of 22 crystals. It leaves out electrons, spins, defects, melting and other changes of phase, and any anharmonicity beyond the modes' shift with strain."], "values": {"mean_linear_thermal_expansion_at_300_K_by_a_learned_potential_in_10⁻⁶/K": 8.2, "mean_linear_thermal_expansion_from_300_to_1000_K_by_a_learned_potential_in_10⁻⁶/K": 9.6, "mean_Grüneisen_parameter_at_300_K_by_a_learned_potential": 1.49, "thermal_pressure_coefficient_at_300_K_by_a_learned_potential_in_MPa/K": 4.0, "Reuss_bulk_modulus_at_300_K_by_a_learned_potential_in_GPa": "160.8 (and 167.6 at 0 K without vibrations)", "heat_capacity_at_constant_pressure_at_300_K_by_a_learned_potential_in_J/(K·mol_of_atoms)": 19.2, "thermal_expansion_along_a_at_300_K_by_a_learned_potential_in_10⁻⁶/K": 7.2, "thermal_expansion_along_b_at_300_K_by_a_learned_potential_in_10⁻⁶/K": 7.2, "thermal_expansion_along_c_at_300_K_by_a_learned_potential_in_10⁻⁶/K": 10.1}, "structure": {"cell": {"a": 2.885, "c": 13.116}, "sites": [["V", "4f", "1/3", "2/3", 0.5856], ["Al", "2c", "1/3", "2/3", 0.25], ["C", "2a", 0, 0, 0]], "relaxed_in": "r²SCAN", "starting_structure": "a calculated one from the Materials Project"}, "notes_on_the_results": {"notes": ["At 300 K the mean linear coefficient is 8.2 × 10⁻⁶/K: 7.2 across c and 10.1 along c. The mean coefficient is 3.0 at 100 K, 6.6 at 200 K, 9.0 at 400 K, 9.4 at 500 K, 9.9 at 700 K, 10.1 at 1000 K and 10.2 at 1300 K, and averages 9.6 from 300 to 1000 K. The modes and the stiffness are kept as at 0 K, so a real crystal's coefficient usually rises further when hot.", "At 300 K the coefficient is the mean Grüneisen parameter, 1.49, times the heat capacity, 2.68 J/(K cm³), over three times the bulk modulus, 163.1 GPa by Reuss's bound, all at the volume that zero-point motion gives at 0 K. The first two multiply to the thermal pressure coefficient, by which the pressure rises at fixed volume: 4.00 MPa/K.", "The lowest third of the modes, at 205 cm⁻¹ on average and with 59% of their kinetic energy on V, have a Grüneisen parameter of 1.48, and add 3.3 × 10⁻⁶/K to the mean coefficient. For the middle third (295 cm⁻¹, 65% on V) those are 1.64 and 3.3, and for the highest (609 cm⁻¹, 69% on C) 1.27 and 1.6.", "If the cell were held, the thermal pressure would grow by 3.74 across c and 4.57 along c, in MPa/K. The compliances that turn that into strain, at the volume of 0 K, are S₁₁ + S₁₂ = 3.01, S₁₃ = −0.89 and S₃₃ = 3.68 per TPa.", "Zero-point motion changes the static crystal's volume by +0.77%, and warming to 300 K by a further +0.40%. That takes the bulk modulus from the static crystal's 167.6 GPa to 160.8. The heat capacity at 300 K is 19.0 J/(K·mol of atoms) at constant volume, and 19.2 at constant pressure."]}, "run_times": {"this_calculation": ["The learned potential PET-OMAD, relaxation (8 atoms): 12 s on 4 vCPUs (AMD EPYC).", "The learned potential PET-OMAD, relaxation, and quasi-harmonic phonons in supercells (8-atom unit cell): 1.9 min on 4 vCPUs (AMD EPYC).", "Together these used 8.6 vCPU-minutes."]}}